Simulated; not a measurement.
{"formula": "Ca(OH)Cl", "space_group": "P6_3mc", "property": "surface energy and band edges", "of": {"face": "(1 0 -1 3)", "terminations": ["Cl, with CaO at 0.16 Å beneath it as cut", "H, with O at 0.69 Å beneath it as cut"]}, "method": {"name": "r²SCAN on a slab", "program": "dft"}, "notes": ["The cut breaks 9.2 Ca–Cl (2.87 to 3.10 Å) and 3.7 Ca–O (2.33 Å) bonds per nm², besides 11.1 H–Cl (2.68 Å) contacts, for the two new faces together.", "The slab's two sides differ, so its energy and stress are their means, and any pair of numbers is in the order of the terminations.", "The slab is bare and stoichiometric. A learned potential (PET-OMat) chose its cut.", "The remaining notes are on the crystal's structure and ground state.", "The gap in r²SCAN is typically 20 to 30% too narrow, by our tests."], "caution": "Some of these results are doubtful; see the notes after them.", "structure": {"cell": {"a": 3.866, "c": 9.81}, "sites": [["Ca", "2b", "1/3", "2/3", 0], ["O", "2a", 0, 0, 0.0667], ["H", "2a", 0, 0, 0.1652], ["Cl", "2b", "1/3", "2/3", 0.3164]], "relaxed_in": "r²SCAN", "starting_structure": "a calculated one from the Materials Project", "slab": {"atoms": 128, "thickness_A": 18.7, "surface_cell": {"a": 7.73, "b": 14.17, "gamma": 82.2}}}, "values": {"mean_surface_energy_J_per_m2": null, "ionisation_energy_eV": null, "electron_affinity_eV": null}, "ground_state": {"method": "r²SCAN", "program": "dft", "energy_above_hull_meV_per_atom": 0, "magnetic_order": "none"}, "notes_on_the_results": {"notes": ["As cut, the slab has an electric field inside, from a polar cut or from charge that passes between its sides, and it wasn't relaxed. Another termination of this face needn't have one. Such a field tilts a slab's levels, and makes its energy depend on its thickness. So its figures are unreliable, and none is given as a value."], "on_the_method": {"known_error": "None applies, since it gives no value."}}, "run_times": {"this_property": ["The learned potential PET-OMat, first guess at the structure, which DFT may not use (8 atoms): 7 s on 4 vCPUs (AMD EPYC).", "The learned potential PET-OMat, screening and relaxations of candidate slabs, 5 runs (at most 128 atoms): from 70 s (1 face) to 13 min (13 faces) on 16 vCPUs (AMD EPYC), summing to 24 min.", "r²SCAN relaxation in a fixed cell, 4 runs (cell with vacuum): from 20 s (48 atoms, 6 k-points, 5 steps) to 54 s (48 atoms, 10 k-points, 6 steps) on 16 vCPUs (Intel Xeon), summing to 2.5 min.", "r²SCAN single point, 10 runs: from 11 s (8 atoms, 117 k-points) to 2.2 min (8 atoms, 1,680 k-points) on 4 vCPUs (Intel Xeon), summing to 8.1 min.", "r²SCAN single point, 14 runs: from 25 s (48 atoms, 9 k-points, cell with vacuum) to 9.0 min (88 atoms, 42 k-points, cell with vacuum) on 16 vCPUs, summing to 40 min.", "r²SCAN single point with band energies, 2 runs (cell with vacuum): 85 s (48 atoms, 18 k-points, bands at 21 k-points) and 93 s (72 atoms, 9 k-points, bands at 14 k-points) on 16 vCPUs (Intel Xeon).", "r²SCAN single point with band energies, 2 runs (8 atoms, bands at 1 k-point): 7 s (50 k-points) and 7 s (81 k-points) on 4 vCPUs (Intel Xeon).", "HSE06 single point with band energies (8 atoms, 50 k-points, bands at 1 k-point): 11 s on 16 vCPUs (Intel Xeon).", "HSE06 single point, 2 runs (cell with vacuum): 66 s (48 atoms, 4 k-points) and 72 s (32 atoms, 8 k-points) on 16 vCPUs (Intel Xeon).", "Together these used 20 vCPU-hours.", "These runs were for 7 cuts of its faces together."]}}